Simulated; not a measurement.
{"material": "amorphous SiO₂/largely crystalline HfO₂ with an oxide layer of 75% Nb and 25% Be", "family": "dipole layers between amorphous silica and largely crystalline hafnia", "design": {"dopant": "Nb", "codopant": "Be", "share": 25}, "added_cations_1e14_per_cm2": {"Be": 1.81, "Nb": 5.44}, "method": "Learned potentials made this structure. NEP89 quenched the two films, and PET-MAD relaxed them, and then, with every mass set to 25 u, melted the middle of the stack at 5000 K, held it at 3200 K for 4.5 ps, cooled it to 1400 K in 9 ps and then to 100 K, and relaxed it. r²SCAN at 500 eV (PAW, Γ point, dipole correction) then relaxed it for up to 12 steps, towards 0.12 eV/Å. Atoms tagged 0 stayed where the potentials put them, and those tagged 2 moved as one body. The undoped stacks' and crystalline oxides' values were calculated beforehand in the DFT code, with the same PAW files. A threshold shift is the vacuum step of a blank, which is the same stack with a layer of HfO₂, less this stack's.", "check_against_measurements": "This method missed its check: for six elements, differences between mean shifts were 0.32 V off, where 0.25 was allowed and predicting no change gives 0.44. That supports a large change's direction, and not its size. The other quantities are unchecked. No measured shift was compared for Be. No measured shift was compared for Nb.", "limits": "There is no silicon channel, gate metal or fixed charge, and the layer was put at the interface by hand. The potentials have no explicit long-range electrostatics. PET-MAD's energies favour large dipoles more than r²SCAN's do, so it probably exaggerates differences between layers. The slab's free faces can set its gap. The melt's height is fixed by an assumed volume for each oxide, which the added thickness mostly repeats.", "note": "This is one small glass. Its step scatters from glass to glass by 0.6 to 1.2 V, depending on the layer, so only the mean of many is a prediction. A state's shares are as the DFT code divides it among the atoms, and another division would give other shares.", "zero_of_the_shifts": "The blank only adds HfO₂ to HfO₂, which should shift nothing, yet its vacuum step lies 0.26 ± 0.05 V from that of the stack with no layer, for an unknown cause. So the zero of these shifts is unsure by about that much, and those from the blank were mostly more negative than the measured ones. This layer's mean shift is negative from the blank and positive from the stack with no layer, so the calculation doesn't show which way it moves a threshold.", "threshold_shift_of_all_cells_V": {"mean": -0.161, "standard_error": 0.064, "cells": 128, "mean_from_the_stack_with_no_layer": 0.104}, "r2SCAN": {"vacuum_step_hafnia_less_silica_eV": -2.212, "slab_gap_eV": 2.889, "highest_filled_state_shares": {"O": 0.94, "Si": 0.02, "Hf": 0.03, "Nb": 0.01, "Be": 0.0}, "lowest_empty_state_shares": {"O": 0.29, "Si": 0.0, "Hf": 0.05, "Nb": 0.67, "Be": 0.0}, "threshold_shift_V": 1.438, "largest_force_left_eV_per_angstrom": 0.1, "dopants": {"Be": {"effective_coordination_number": 2.89, "oxygen_bond_angstrom": 1.536, "share_of_its_oxygens_on_Si": 0.4, "share_of_its_oxygens_on_Hf": 0.4}, "Nb": {"effective_coordination_number": 4.94, "oxygen_bond_angstrom": 1.936, "share_of_its_oxygens_on_Si": 0.17, "share_of_its_oxygens_on_Hf": 0.67}}, "Si_O_Si_bridges": 44, "oxygens_on_one_Si": 8, "O_O_bonds": 0}, "structure_from_the_learned_potentials": {"cell_angstrom": [10.5, 10.5, 29.0], "elements": "O O O O O O Si O O O O Si O Si O O O O O O Si Si O O O Si O O Si Si O O Si O O O Si Si O O O Si O Si O Si O O O O O Si Si Si O O Si Si O Si O Si O Si O O O Si O O O Si O O O Hf O O O Hf Hf Hf O O O Hf Hf O O O O O O O O O O O Hf O O Hf O Hf O Hf O O Hf Hf O O Hf O O Hf Hf Hf O O O O O Hf Hf Hf O O O O O O Hf O O O Hf Hf O O Hf Hf O O O Nb Nb Nb O O O Be Nb Nb O O O O O Be O Nb O O O O O O O", "tags": "1000110101101101010001000110101111010011010010111001100011011011001000101211222212112122121222211111122121122121211221122221211112122112111222121111111111111111111111111", "positions_angstrom": [[4.258, 6.804, 11.581], [0.661, 9.747, 8.112], [6.392, 0.08, 5.847], [7.056, 6.276, 7.737], [9.256, 1.517, 11.798], [6.672, 4.436, 9.716], [3.548, 4.322, 8.359], [1.009, 1.494, 12.981], [1.014, 5.761, 5.489], [1.94, 8.878, 10.33], [5.123, 9.011, 12.808], [2.032, 4.522, 5.788], [1.215, 7.289, 12.457], [6.385, 9.571, 9.903], [0.21, 8.219, 5.994], [8.667, 2.07, 9.366], [8.786, 9.761, 6.837], [3.667, 5.312, 9.605], [6.623, 9.384, 8.261], [3.448, 2.837, 9.006], [7.683, 5.137, 8.668], [4.587, 10.448, 12.232], [4.848, 4.446, 7.389], [6.923, 8.059, 5.912], [3.56, 4.6, 5.136], [10.202, 6.417, 9.472], [9.895, 0.153, 17.542], [0.083, 6.417, 7.9], [1.612, 10.14, 9.378], [8.781, 2.547, 7.861], [6.354, 8.091, 10.607], [10.49, 4.795, 12.814], [2.051, 0.544, 13.741], [2.968, 10.387, 12.561], [0.452, 0.403, 5.734], [0.718, 3.115, 11.01], [10.4, 6.648, 6.29], [6.131, 1.59, 6.414], [2.566, 4.755, 11.987], [8.735, 5.811, 9.688], [1.228, 3.154, 5.339], [1.028, 4.593, 11.539], [7.602, 1.926, 6.974], [0.953, 1.858, 6.3], [10.152, 7.834, 10.227], [5.069, 4.354, 5.783], [0.787, 5.523, 10.25], [5.101, 10.361, 10.641], [6.826, 2.324, 11.205], [2.431, 1.623, 6.909], [10.278, 2.245, 7.354], [0.345, 1.631, 11.521], [8.075, 1.427, 10.721], [3.51, 1.493, 8.102], [5.62, 2.829, 5.462], [5.017, 1.381, 7.568], [5.54, 7.692, 11.963], [6.574, 3.912, 11.266], [8.871, 6.285, 5.804], [3.882, 5.283, 11.218], [0.826, 0.724, 10.273], [7.275, 6.494, 6.145], [5.073, 4.291, 11.707], [0.756, 8.349, 11.315], [2.263, 4.556, 7.4], [8.531, 4.134, 7.729], [7.668, 10.405, 10.424], [10.399, 9.663, 6.666], [6.222, 5.468, 5.39], [3.064, 0.186, 8.911], [0.058, 9.44, 12.309], [7.186, 9.444, 6.726], [2.92, 8.831, 16.726], [4.137, 10.17, 23.852], [2.687, 2.186, 17.504], [9.555, 0.262, 19.634], [9.374, 2.524, 21.85], [7.634, 7.73, 23.806], [7.64, 10.173, 23.854], [5.885, 3.771, 23.434], [5.778, 4.028, 19.894], [7.636, 1.113, 22.329], [1.148, 3.812, 19.537], [9.535, 2.322, 18.78], [4.135, 2.477, 23.801], [0.23, 8.281, 13.95], [4.14, 6.358, 22.328], [9.387, 10.494, 22.04], [2.908, 1.521, 14.772], [4.134, 4.921, 23.86], [0.232, 9.062, 20.175], [2.38, 2.517, 21.849], [0.64, 4.917, 23.864], [9.382, 7.771, 21.849], [5.889, 10.494, 22.037], [4.584, 6.027, 20.033], [9.146, 4.97, 15.435], [5.009, 7.151, 17.047], [2.444, 2.218, 19.393], [7.614, 6.76, 20.159], [0.826, 1.099, 20.279], [5.889, 9.022, 23.426], [5.882, 2.521, 21.846], [2.455, 5.486, 19.436], [7.635, 4.922, 23.864], [9.627, 4.076, 19.998], [0.559, 2.293, 15.979], [0.63, 2.475, 23.805], [9.384, 3.772, 23.439], [5.911, 7.174, 18.98], [5.888, 5.242, 22.044], [6.703, 8.757, 15.45], [7.637, 6.361, 22.334], [5.214, 8.933, 19.44], [3.979, 6.842, 14.721], [2.39, 9.019, 23.427], [0.64, 6.355, 22.332], [6.405, 1.968, 16.842], [2.6, 5.528, 17.471], [2.396, 7.766, 21.842], [7.629, 2.479, 23.807], [4.144, 7.728, 23.8], [9.388, 5.245, 22.052], [2.219, 9.26, 19.958], [4.136, 1.108, 22.327], [9.456, 7.462, 19.5], [9.285, 5.334, 18.43], [8.407, 9.181, 18.928], [7.696, 3.946, 20.336], [0.645, 7.726, 23.798], [5.238, 2.433, 15.473], [2.388, 5.239, 22.042], [9.388, 9.024, 23.432], [9.646, 8.979, 15.642], [0.131, 7.921, 17.838], [0.638, 10.166, 23.857], [8.073, 9.385, 16.817], [5.832, 0.295, 19.541], [7.673, 0.818, 20.263], [2.385, 10.491, 22.038], [0.636, 1.107, 22.331], [2.386, 3.771, 23.434], [0.449, 6.126, 20.249], [5.889, 7.77, 21.842], [6.397, 5.057, 18.198], [3.108, 7.028, 16.406], [8.891, 5.302, 13.604], [5.847, 7.197, 14.968], [9.072, 7.086, 13.574], [2.585, 7.539, 19.216], [7.634, 4.529, 12.369], [4.469, 1.763, 14.368], [9.52, 1.983, 16.865], [0.958, 9.163, 16.794], [1.754, 10.168, 18.275], [1.33, 7.428, 15.529], [7.758, 7.256, 17.466], [8.11, 0.971, 15.995], [6.402, 0.066, 17.615], [2.173, 2.063, 16.109], [5.08, 1.172, 13.115], [7.94, 5.362, 17.041], [1.334, 9.962, 14.735], [3.697, 3.763, 19.794], [7.977, 3.296, 16.941], [6.752, 5.666, 15.438], [5.771, 2.32, 18.763], [6.356, 6.896, 13.126], [3.898, 0.775, 20.165]]}, "structure_after_r2SCAN": {"cell_angstrom": [10.5, 10.5, 29.0], "elements": "O O O O O O Si O O O O Si O Si O O O O O O Si Si O O O Si O O Si Si O O Si O O O Si Si O O O Si O Si O Si O O O O O Si Si Si O O Si Si O Si O Si O Si O O O Si O O O Si O O O Hf O O O Hf Hf Hf O O O Hf Hf O O O O O O O O O O O Hf O O Hf O Hf O Hf O O Hf Hf O O Hf O O Hf Hf Hf O O O O O Hf Hf Hf O O O O O O Hf O O O Hf Hf O O Hf Hf O O O Nb Nb Nb O O O Be Nb Nb O O O O O Be O Nb O O O O O O O", "tags": "1000110101101101010001000110101111010011010010111001100011011011001000101211222212112122121222211111122121122121211221122221211112122112111222121111111111111111111111111", "positions_angstrom": [[4.41, 6.658, 11.619], [0.661, 9.747, 8.112], [6.392, 0.08, 5.847], [7.056, 6.276, 7.737], [9.323, 1.439, 11.808], [6.68, 4.393, 9.691], [3.548, 4.322, 8.359], [1.101, 1.334, 12.992], [1.014, 5.761, 5.489], [2.066, 8.753, 10.187], [5.226, 8.882, 12.734], [2.032, 4.522, 5.788], [1.465, 7.078, 12.259], [6.497, 9.489, 9.882], [0.21, 8.219, 5.994], [8.726, 2.027, 9.36], [8.786, 9.761, 6.837], [3.7, 5.302, 9.611], [6.623, 9.384, 8.261], [3.448, 2.837, 9.006], [7.683, 5.137, 8.668], [4.768, 10.329, 12.136], [4.848, 4.446, 7.389], [6.923, 8.059, 5.912], [3.56, 4.6, 5.136], [10.225, 6.324, 9.46], [10.572, -0.019, 17.272], [0.083, 6.417, 7.9], [1.649, 10.07, 9.346], [8.781, 2.547, 7.861], [6.464, 7.997, 10.55], [10.522, 4.677, 12.677], [2.291, 0.464, 13.617], [3.146, 10.375, 12.379], [0.452, 0.403, 5.734], [0.852, 2.95, 10.982], [10.4, 6.648, 6.29], [6.131, 1.59, 6.414], [2.624, 4.63, 11.942], [8.733, 5.799, 9.695], [1.228, 3.154, 5.339], [1.098, 4.456, 11.454], [7.602, 1.926, 6.974], [0.953, 1.858, 6.3], [10.246, 7.73, 10.23], [5.069, 4.354, 5.783], [0.794, 5.339, 10.147], [5.209, 10.27, 10.551], [6.886, 2.23, 11.149], [2.431, 1.623, 6.909], [10.278, 2.245, 7.354], [0.417, 1.506, 11.535], [8.157, 1.35, 10.703], [3.51, 1.493, 8.102], [5.62, 2.829, 5.462], [5.017, 1.381, 7.568], [5.691, 7.57, 11.917], [6.629, 3.816, 11.22], [8.871, 6.285, 5.804], [3.956, 5.174, 11.212], [0.835, 0.549, 10.319], [7.275, 6.494, 6.145], [5.118, 4.137, 11.682], [0.945, 8.203, 11.212], [2.263, 4.556, 7.4], [8.531, 4.134, 7.729], [7.782, 10.313, 10.422], [10.399, 9.663, 6.666], [6.222, 5.468, 5.39], [3.064, 0.186, 8.911], [0.35, 9.268, 12.298], [7.186, 9.444, 6.726], [3.473, 8.574, 16.471], [4.784, 9.882, 23.583], [3.171, 1.993, 17.262], [10.202, 0.011, 19.349], [10.021, 2.236, 21.581], [8.281, 7.442, 23.537], [8.287, 9.885, 23.585], [6.532, 3.484, 23.165], [6.393, 3.773, 19.626], [8.283, 0.825, 22.06], [1.754, 3.529, 19.342], [10.082, 2.087, 18.545], [4.782, 2.19, 23.532], [0.597, 8.024, 13.828], [4.787, 6.07, 22.059], [10.034, 10.206, 21.771], [3.228, 1.449, 14.566], [4.781, 4.633, 23.591], [0.906, 8.812, 19.943], [3.027, 2.23, 21.58], [1.287, 4.629, 23.595], [10.029, 7.484, 21.58], [6.536, 10.207, 21.768], [5.184, 5.76, 19.823], [9.736, 4.94, 15.298], [5.516, 6.86, 16.832], [3.044, 1.93, 19.148], [8.255, 6.528, 19.906], [1.426, 0.867, 20.026], [6.536, 8.735, 23.157], [6.53, 2.233, 21.577], [3.074, 5.178, 19.191], [8.282, 4.634, 23.595], [10.232, 3.817, 19.755], [1.025, 2.298, 15.757], [1.277, 2.187, 23.536], [10.031, 3.484, 23.17], [6.516, 6.904, 18.753], [6.535, 4.954, 21.775], [7.169, 8.532, 15.242], [8.284, 6.073, 22.065], [5.798, 8.672, 19.198], [4.446, 6.478, 14.582], [3.038, 8.732, 23.158], [1.288, 6.067, 22.063], [6.936, 1.734, 16.584], [3.113, 5.167, 17.225], [3.043, 7.479, 21.573], [8.276, 2.191, 23.538], [4.791, 7.44, 23.531], [10.035, 4.957, 21.783], [2.916, 8.941, 19.691], [4.784, 0.821, 22.058], [10.126, 7.238, 19.281], [9.889, 5.109, 18.208], [9.066, 8.924, 18.628], [8.311, 3.685, 20.107], [1.292, 7.438, 23.53], [5.644, 2.223, 15.348], [3.035, 4.952, 21.773], [10.035, 8.736, 23.163], [10.134, 8.657, 15.534], [0.792, 7.687, 17.629], [1.285, 9.879, 23.588], [8.55, 9.164, 16.56], [6.452, 0.038, 19.288], [8.313, 0.521, 19.996], [3.032, 10.204, 21.769], [1.283, 0.819, 22.062], [3.033, 3.483, 23.165], [1.103, 5.877, 19.991], [6.536, 7.482, 21.573], [6.972, 4.822, 17.981], [3.526, 6.72, 16.199], [8.963, 5.25, 13.51], [6.301, 6.933, 14.916], [9.327, 6.998, 13.422], [3.23, 7.234, 18.885], [7.718, 4.432, 12.285], [4.799, 1.622, 14.249], [10.049, 1.793, 16.634], [1.565, 8.985, 16.594], [2.415, 9.945, 18.086], [1.844, 7.176, 15.306], [8.206, 7.018, 17.214], [8.658, 0.721, 15.78], [6.915, -0.169, 17.362], [2.6, 2.037, 15.894], [5.373, 0.989, 13.025], [8.584, 5.161, 16.809], [1.726, 9.801, 14.638], [4.316, 3.473, 19.522], [8.509, 3.086, 16.654], [7.353, 5.387, 15.108], [6.396, 2.056, 18.522], [6.628, 6.815, 13.013], [4.528, 0.51, 19.911]]}, "run_times": ["melt and quench of 2 cells with the learned potential PET-MAD, 64 runs (169 atoms): 3,645 to 6,798 s each on 4 vCPUs (AMD EPYC).", "r²SCAN relaxation, 128 runs (169 atoms): 113 to 1,267 s each on 16 vCPUs (AMD EPYC, Intel Xeon).", "HSE06 single point, 4 runs (169 atoms): 490 to 841 s each on 16 vCPUs (AMD EPYC, Intel Xeon)."]}